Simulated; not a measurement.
{"material": "amorphous Nb₅₀Ti₅₀ oxide", "family": "optical oxide films and glasses", "design": {"base": "Nb", "second": "Ti", "second_percent": 50, "third": null, "third_percent": 0, "fourth": null, "fourth_percent": 0}, "nominal_atomic_percent": {"Nb": 15.38, "O": 69.23, "Ti": 15.38}, "method": "One cell of this glass, which learned potentials quenched from the melt and DFT then relaxed. One cell's values scatter about the glass's. Springs kept the hot anions from pairing. So fast a quench leaves more disorder than a real glass has, and the composition may really crystallise or unmix. VASP then calculated the cells in r²SCAN+rVV10 at one k-point, without spin. A cell counts as relaxed if no force is over 0.15 eV/Å. A learned potential proposes how the ions follow a strain or a field, and directions in which it slides are pinned. That can leave one cell's modulus a fifth too high. The moduli are Voigt's averages, an upper bound. Neighbours are counted within 1.32 times the cation's usual distance to its three nearest anions, and their means are over the cations. The mean bond length averages each kind of bond's median. The formation energy is from the elements' crystals and molecules, whose runs had their own cutoff and k-meshes, with no correction. The electrons' responses are plain r²SCAN's. The spectrum is of independent electrons on a finer mesh, with the empty bands raised by HSE06's shift. Tauc's line is fitted where α is 30,000 to 200,000 per cm, and no gap is given where it ends well below the cells' lowest transitions. The index is at 633 nm, from ε∞ in a finite field, with that spectrum's dispersion.", "check_against_measurements": {"summary": "Against measurements on dense films and bulk glasses of oxides and oxynitrides, this method's mean error, and its root-mean-square error in a change, were: density 1% low and 5% (45 cases); Young's modulus 18% low and 21% (29 cases); index 1% high and 3% (34 cases); dielectric constant κ 3% low and 37% (76 cases); Tauc gap 13% low and 23% (31 cases, and 1 with no value). Over amorphous materials of all sorts, they were 1% high and 2% for 50 bond lengths, and 1% high and 13% for 53 coordination numbers. No formation energy or thermal conductivity was compared.", "properties": {"density": {"bar": "met", "least_change_taken_as_resolved": "12%"}, "Young's modulus": {"bar": "missed, with an error in a change of 21% (23% among films), against a bar of 11% and 64% for predicting no change", "least_change_taken_as_resolved": "26%"}, "refractive index": {"bar": "missed, with an error in a change of 4.1% among films, against a bar of 3.5% and 19% for predicting no change", "least_change_taken_as_resolved": "7%"}, "dielectric constant κ": {"bar": "missed, with an error in a change of 37% (45% among films), against a bar of 15% and 90% for predicting no change", "least_change_taken_as_resolved": "57%"}, "Tauc gap": {"bar": "missed, with an error in a change of 23%, against a bar of 9% and 39% for predicting no change", "least_change_taken_as_resolved": "26%"}, "mean bond length": {"bar": "missed, with an error in a change of 2.7% among films, against a bar of 2% and 22% for predicting no change", "least_change_taken_as_resolved": "4%"}, "mean coordination number": {"bar": "missed, with an error in a change of 13% (15% among films), against a bar of 10% and 69% for predicting no change", "least_change_taken_as_resolved": "17%"}}}, "atoms_in_the_cell": {"Nb": 16, "O": 72, "Ti": 16}, "density_g_per_cm3": 4.489, "youngs_modulus_gpa": 109.192, "mean_coordination": 5.75, "mean_bond_length_angstrom": 1.966, "formation_energy_ev_per_atom": -3.047, "static_dielectric_constant": 30.293, "refractive_index": 2.38, "tauc_gap_ev": 3.967, "bulk_modulus_gpa": 92.857, "shear_modulus_gpa": 41.868, "electronic_dielectric_constant": 5.331, "hse06_gap_between_levels_at_gamma_ev": 4.062, "failures": [], "structure_from_the_learned_potential": {"cubic_cell_side_angstrom": 10.876, "positions_angstrom": {"Nb": [[8.793, 2.56, 1.308], [4.078, 5.019, 3.3], [5.594, 3.226, 0.883], [6.489, 8.684, 6.028], [7.418, 10.346, 2.85], [1.981, 7.128, 0.829], [3.523, 0.096, 0.803], [2.39, 4.035, 7.885], [7.361, 8.762, 0.126], [10.784, 10.311, 0.3], [4.285, 8.377, 9.071], [0.558, 2.711, 10.13], [8.637, 4.294, 6.906], [2.032, 9.433, 5.833], [5.155, 0.571, 7.436], [1.484, 6.485, 4.465]], "O": [[9.789, 3.748, 10.78], [10.106, 1.352, 0.146], [2.55, 8.373, 7.539], [4.904, 7.091, 2.978], [6.767, 10.614, 6.335], [9.316, 0.852, 6.068], [2.544, 3.783, 3.936], [5.789, 4.286, 10.168], [0.295, 5.076, 3.887], [8.761, 0.306, 8.746], [5.957, 0.64, 9.11], [3.565, 10.158, 5.222], [6.627, 2.052, 7.4], [3.989, 9.555, 1.923], [4.993, 9.444, 7.595], [9.65, 6.159, 0.972], [5.94, 9.658, 3.848], [0.405, 10.01, 4.785], [5.25, 4.365, 4.533], [3.244, 6.008, 4.777], [2.455, 3.056, 9.458], [7.139, 0.998, 4.026], [4.762, 1.465, 0.514], [9.167, 9.898, 3.649], [2.85, 0.991, 2.319], [3.435, 7.435, 10.638], [0.657, 2.067, 3.871], [6.908, 10.614, 1.117], [2.402, 8.32, 4.09], [10.419, 7.373, 3.614], [1.756, 0.773, 10.733], [10.733, 6.97, 8.701], [3.848, 3.446, 1.928], [4.144, 3.987, 7.27], [7.536, 3.349, 5.553], [5.149, 6.763, 8.768], [1.041, 8.71, 0.835], [2.322, 6.207, 2.47], [3.376, 0.839, 7.931], [1.037, 5.888, 10.804], [1.134, 10.622, 7.073], [9.164, 6.113, 6.69], [7.156, 7.673, 7.429], [4.99, 7.894, 5.377], [6.666, 4.781, 7.459], [0.73, 7.74, 5.854], [7.41, 2.355, 10.7], [3.232, 9.965, 9.903], [0.318, 9.923, 9.363], [6.817, 6.857, 0.231], [5.684, 9.049, 10.158], [8.021, 8.19, 5.01], [5.011, 1.839, 5.806], [7.344, 8.38, 2.111], [9.44, 3.859, 2.428], [6.957, 2.929, 2.07], [2.493, 5.879, 8.478], [5.494, 5.07, 1.805], [1.213, 3.114, 1.067], [1.699, 2.868, 6.536], [0.335, 4.244, 8.911], [8.719, 3.066, 8.299], [9.184, 9.607, 0.699], [0.432, 1.462, 8.642], [7.864, 5.916, 3.118], [9.053, 1.132, 2.492], [8.419, 8.391, 9.535], [10.056, 3.608, 5.865], [8.455, 5.761, 9.173], [1.309, 5.393, 6.285], [0.516, 10.81, 2.13], [9.626, 9.068, 6.985]], "Ti": [[7.575, 1.393, 5.68], [2.136, 2.629, 2.506], [8.983, 7.533, 7.959], [1.31, 6.851, 7.585], [4.279, 8.742, 3.739], [6.557, 6.634, 2.102], [5.575, 3.508, 6.189], [10.075, 10.86, 7.537], [9.611, 5.712, 2.713], [9.821, 8.575, 4.851], [6.528, 5.587, 9.124], [10.587, 0.425, 3.557], [7.588, 1.661, 9.018], [1.895, 0.18, 8.867], [10.143, 5.488, 10.135], [0.814, 3.526, 5.106]]}}, "structure_relaxed_by_dft": {"cubic_cell_side_angstrom": 10.799, "positions_angstrom": {"Nb": [[8.716, 2.553, 1.297], [4.05, 4.971, 3.27], [5.535, 3.19, 0.858], [6.442, 8.634, 5.964], [7.371, 10.301, 2.808], [2.012, 7.075, 0.841], [3.494, 0.064, 0.792], [2.404, 4.022, 7.864], [7.265, 8.728, 0.089], [10.696, 10.217, 0.311], [4.19, 8.279, 8.924], [0.535, 2.687, 10.075], [8.595, 4.329, 6.957], [2.021, 9.382, 5.752], [5.118, 0.59, 7.349], [1.5, 6.401, 4.445]], "O": [[9.714, 3.736, 10.71], [9.997, 1.34, 0.144], [2.535, 8.323, 7.483], [4.879, 7.015, 2.954], [6.738, 10.557, 6.28], [9.288, 0.853, 5.957], [2.525, 3.759, 3.948], [5.724, 4.257, 10.048], [0.27, 5.022, 3.898], [8.673, 0.268, 8.664], [5.898, 0.644, 9.039], [3.545, 10.132, 5.142], [6.583, 2.055, 7.335], [3.97, 9.427, 1.903], [4.939, 9.39, 7.5], [9.573, 6.13, 0.965], [5.943, 9.548, 3.866], [0.412, 9.931, 4.729], [5.265, 4.354, 4.477], [3.249, 5.972, 4.799], [2.442, 3.048, 9.443], [7.043, 1.011, 3.974], [4.7, 1.446, 0.476], [9.079, 9.813, 3.648], [2.855, 0.95, 2.314], [3.464, 7.364, 10.579], [0.647, 2.045, 3.881], [6.787, 10.567, 1.09], [2.392, 8.254, 4.047], [10.359, 7.316, 3.556], [1.729, 0.758, 10.655], [10.671, 6.95, 8.689], [3.814, 3.386, 1.94], [4.157, 3.973, 7.273], [7.526, 3.357, 5.541], [5.086, 6.698, 8.627], [1.05, 8.647, 0.827], [2.315, 6.119, 2.478], [3.34, 0.857, 7.874], [1.069, 5.834, 10.746], [1.134, 10.554, 7.01], [9.193, 6.117, 6.609], [7.104, 7.635, 7.398], [4.932, 7.826, 5.365], [6.643, 4.774, 7.393], [0.74, 7.678, 5.808], [7.327, 2.356, 10.642], [3.169, 9.858, 9.811], [0.281, 9.839, 9.289], [6.752, 6.768, 0.145], [5.623, 8.97, 10.021], [7.975, 8.058, 4.978], [4.977, 1.855, 5.742], [7.24, 8.314, 2.047], [9.383, 3.824, 2.432], [6.873, 2.93, 2.084], [2.512, 5.885, 8.447], [5.401, 5.038, 1.72], [1.179, 3.069, 1.1], [1.728, 2.817, 6.54], [0.325, 4.24, 8.832], [8.677, 3.02, 8.295], [9.07, 9.577, 0.764], [0.398, 1.456, 8.573], [7.781, 5.86, 3.09], [8.962, 1.119, 2.489], [8.409, 8.317, 9.497], [9.987, 3.571, 5.909], [8.434, 5.669, 9.015], [1.303, 5.323, 6.276], [0.512, 10.764, 2.118], [9.569, 9.025, 6.911]], "Ti": [[7.546, 1.423, 5.614], [2.108, 2.579, 2.532], [8.918, 7.52, 7.883], [1.284, 6.792, 7.544], [4.263, 8.672, 3.701], [6.499, 6.566, 2.036], [5.568, 3.527, 6.144], [10.016, 0.03, 7.474], [9.539, 5.676, 2.709], [9.75, 8.477, 4.822], [6.483, 5.59, 9.096], [10.482, 0.431, 3.547], [7.535, 1.65, 8.954], [1.888, 0.154, 8.792], [10.1, 5.483, 10.055], [0.8, 3.482, 5.142]]}}, "run_times": ["melt and quench on the learned potential PET-MAD-S 1.6 (with VASP's single points, to correct its pressure), 6 runs (104 atoms): 4,145 to 6,263 s each on 4 vCPUs (AMD EPYC, Intel Xeon).", "r²SCAN+rVV10 relaxation in VASP, 6 runs (104 atoms): 454 to 1,644 s each on 16 vCPUs (AMD EPYC, Intel Xeon).", "r²SCAN response to a field in VASP, 4 runs (104 atoms): 1,837 to 4,402 s each on 16 vCPUs (AMD EPYC, Intel Xeon).", "r²SCAN response to a field in VASP (again, by damped steps, as the Born charges had missed their sum rule) (104 atoms): 4,666 s on 16 vCPUs (AMD EPYC).", "r²SCAN+rVV10 force constants in VASP, 4 runs (104 atoms): 670 to 1,038 s each on 16 vCPUs (AMD EPYC, Intel Xeon).", "r²SCAN+rVV10 elastic constants in VASP, 6 runs (104 atoms): 879 to 4,014 s each on 16 vCPUs (AMD EPYC, Intel Xeon).", "HSE06 levels in VASP, 4 runs (104 atoms): 205 to 499 s each on 16 vCPUs (AMD EPYC, Intel Xeon).", "r²SCAN optical spectrum in VASP, 4 runs (104 atoms): 530 to 1,083 s each on 16 vCPUs (AMD EPYC, Intel Xeon)."]}